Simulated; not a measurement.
{"title": "Dissociative adsorption, on bare W(110): MoOCl₄ dissociates at its bond to Cl", "sort": "dissociative adsorption", "process": "Steps of this sort occur in chemical vapour and atomic layer deposition. These molecules and this surface are one of many combinations that were calculated for comparison, and need not be a working process.", "equation": "MoOCl₄ → MoOCl₃* + Cl*", "notation": "A star marks what is bound to the surface.", "surface": "bare W(110)", "molecules": ["MoOCl₄, tetrachlorooxomolybdenum"], "series": [{"series": "on several surfaces: MoOCl₄ dissociates at its bond to Cl", "what_changes": "the surface", "here": "bare W(110)"}, {"series": "on bare W(110): a precursor of Mo dissociates at its bond to Cl", "what_changes": "the rest of the precursor", "here": "MoOCl₄"}], "method": {"slab": "The slab was cut from the bulk crystal, with 4 atomic layers. The lowest 2 are held at the bulk's places. The cell has r²SCAN+rVV10's own lattice constants. For this record DFT relaxed all but the 32 held atoms of the slab's 64 (W₆₄), in a periodic cell of 10.95 by 10.95 Å at 109° (1.13 nm²) that is 25 Å high.", "dft": "Plane-wave PAW DFT in our DFT code, with a cutoff of 540 eV (around which the plane waves fade out), a 3×3 mesh of k-points centred on Γ, Gaussian smearing of 0.2 eV and a dipole correction. Each gas is one molecule in a box, at the same cutoff. Structures were converged on r²SCAN+rVV10's own forces, to 0.03 eV/Å unless a doubt says otherwise, by our optimiser, in which a learned potential only chooses the next point. Each energy is then a single point with a search for lower electronic states, magnetic ones included. The values in rev-vdW-DF2 and RPBE are such single points on r²SCAN+rVV10's structures, and not those methods' own minima or saddles. RPBE has no dispersion term, so can put a state that dispersion binds, as it does a large adsorbed molecule, far too high.", "search": "Paths were searched with the potential PET-MAD (PET-MAD-S 1.6, learned from r²SCAN without spin), with D3(BJ) added. From 8 choices of reacting atoms it relaxed 200 poses with the bonds half made, tried to climb from 35 of them to saddles, and drove the bonds from 20 other starts, and found 19 paths, repeats included. The choices were of these sorts: over one W atom; with the molecule's Mo brought to a W atom bonded to ten W, and its Cl to a W atom bonded to ten W; with only the ligand brought to a W atom bonded to ten W. A second learned potential made 154 further searches for saddles and relaxed 200 poses of the adsorbed gas. One of the lowest paths was then tried in DFT. A lower path, or another reaction altogether, may exist. Any barrier between the gas and the path's start wasn't searched for in DFT.", "zero_point_terms": "They are harmonic, from the vibrations of 7 atoms at and around the reacting bonds, with all the others held. Each is for r²SCAN+rVV10's own states, and needn't suit a method whose value is between others."}, "known_errors": ["This sort of step missed our check against measurements. Against 10 barriers from the gas to the dissociation of H₂, CH₄ and NH₃ on elemental metals, derived from experiments, r²SCAN+rVV10 was off by 0.34 eV on average (55% of their mean size), and too low in 9. Of 24 differences over 0.3 eV between those cases, r²SCAN+rVV10 had the right sign in 24, and was off by 0.26 eV (35%) on average. Most of the references are for a rigid face, where ours relaxes. That of H₂ on Ru is on the way in from the gas, where ours is a later saddle. No precursor was checked.", "In 97 random steps of this kind, searched with one potential, a second search with twice the tries found a path more than 0.1 eV lower, or one with no barrier, in 16, where barriers averaged 0.9 eV. Three slower ones hadn't ended, and neither search can find a mechanism that wasn't among its routes.", "On our structures, mostly of non-metals, VASP's single points repeated 133 of r²SCAN+rVV10's barriers to 0.008 eV on average (1% of their mean size), and 159 reaction energies to 0.012 eV (1%). A finer k-mesh moved such values by under 0.01 eV on average (under 1%), and by 0.17 eV at most.", "Energies are electronic ones, extrapolated to no smearing, with no zero-point, thermal or entropy terms and no spin–orbit coupling. They hold for this slab and coverage, and the slab's size wasn't varied for this case."], "doubts": ["Some of these results are doubtful; see the notes after them."], "reacting_bonds": {"site_and_mechanism": "over one W atom", "bonds_to_break": ["Mo65–Cl67"], "pairs_that_the_search_drew_together": ["Mo65–W52", "Cl67–W52"]}, "outcome": "No barrier was found along this path. DFT followed it downhill to the reacted state. It starts 0.95 eV below the reactants apart, with the gas's nearest atom 3.7 Å from one of the surface's.", "values": [{"quantity": "barrier from the path's start to its end", "definition": "No saddle was found, in r²SCAN+rVV10. The other methods didn't test that.", "eV": {"r²SCAN+rVV10": 0.0}}, {"quantity": "reaction energy", "definition": "The energy of the path's end less that of the reactants apart. It's negative where the step releases energy. The product is the minimum in which this path ends, and may not be the lowest.", "eV": {"r²SCAN+rVV10": -6.92, "rev-vdW-DF2": -6.26, "RPBE": -4.31}, "agreement": "The slab's 2 methods with dispersion agree on the sign, and span 0.66 eV, or 10% of r²SCAN+rVV10's value. RPBE, without dispersion, has the same sign as r²SCAN+rVV10.", "zero_point_term_to_add_eV": {"r²SCAN+rVV10": 0.02}}, {"quantity": "reaction energy to the lowest product found", "definition": "The same equation's energy, to the lowest product of a separate search over sites and conformers, which a learned potential proposed and DFT relaxed. No path to that product was calculated. This case's series take this value. Its route or site, before it relaxed: with only the ligand brought to a W atom bonded to ten W. In it Mo65 is bonded to O66, W49, Cl70, W52, Cl68, Cl69, W53 and W64; Cl67 is bonded to W59, W63 and W58.", "eV": {"r²SCAN+rVV10": -7.41, "rev-vdW-DF2": -6.62, "RPBE": -4.39}, "agreement": "The slab's 2 methods with dispersion agree on the sign, and span 0.79 eV, or 11% of r²SCAN+rVV10's value. RPBE, without dispersion, has the same sign as r²SCAN+rVV10."}], "states": {"about": "All of these are r²SCAN+rVV10's, unless a key names another method. An atom's number is its place in the cell, and a bonded neighbour is any atom within about 1.3 times the sum of the covalent radii, which at a saddle can be a mere contact. Energies count from the surface before the step, with any arriving gas far away. Where a molecule has no bound empty level, its LUMO is a state of its box. A d band's centre is taken from 10 eV below the Fermi level to 5 eV above. The dipole is the whole cell's, and is positive where its positive end is on top.", "in_order": [{"state": "the surface before the step", "is": "a minimum", "bonded_neighbours_Å": {"W52": "10 W at 2.68 to 3.16"}, "bader_charges_e": {"W52": -0.06}, "work_function_eV": 4.99, "d_band_centres_from_the_fermi_level_eV": {"W52": -0.2}, "dipole_e_Å": 0.06}, {"state": "the arriving gas", "is": "a molecule of MoOCl₄", "lengths_Å": {"Mo65–Cl67": 2.29}, "bonded_neighbours_Å": {"Mo65": "O66 1.65, Cl70 2.29, Cl67 2.29, Cl69 2.29, Cl68 2.29", "Cl67": "Mo65 2.29"}, "bader_charges_e": {"Mo65": 2.39, "Cl67": -0.44}, "homo_lumo_gap_eV": {"r²SCAN+rVV10": 1.66}}, {"state": "the path's start", "is": "no minimum, but the point from which DFT's free relaxation began, as the potential's search placed it", "energy_eV": -0.95, "lengths_Å": {"Mo65–Cl67": 2.37, "Mo65–W52": 4.93, "Cl67–W52": 3.7}}, {"state": "the path's end", "is": "a minimum", "energy_eV": -6.92, "lengths_Å": {"Mo65–Cl67": 3.43, "Mo65–W52": 2.68, "Cl67–W52": 2.63}, "bonded_neighbours_Å": {"W52": "Cl67 2.63, 10 W at 2.67 to 3.26, Mo65 2.68", "Mo65": "O66 1.83, Cl70 2.32, Cl68 2.45, Cl69 2.46, W52 2.68, W63 2.81, W64 2.97, W51 3.26", "Cl67": "W56 2.44, W53 2.49, W52 2.63"}, "bader_charges_e": {"W52": 0.15, "Mo65": 1.36, "Cl67": -0.61, "sum over the atoms from the gas": -1.92}, "work_function_eV": 5.26, "dipole_e_Å": -0.11, "other_bonds_since_the_reactants": "W51–Mo65, W51–Cl68, W53–Cl67, W56–Cl67, W63–Mo65, W63–O66, W64–Mo65 and W64–Cl69 formed"}]}, "structures": {"about": "Positions in Å of the reacting groups and the atoms that hold them, with the vacuum along +z. The slab is periodic in its plane, so two bonded atoms may be printed a cell apart. The minima and saddles are r²SCAN+rVV10's.", "the path's start": "W51 5.48 0.00 12.65; W52 4.57 2.59 12.68; W53 6.39 5.17 12.64; W56 7.31 2.59 12.65; W63 2.74 0.00 12.65; W64 1.83 2.58 12.64; Mo65 4.54 1.65 17.52; O66 3.33 0.92 16.66; Cl67 4.98 3.59 16.22; Cl68 6.54 0.85 16.61; Cl69 3.55 3.11 18.99; Cl70 4.93 0.24 19.28", "the path's end": "W51 5.46 0.01 12.76; W52 4.53 2.61 12.74; W53 6.38 5.20 12.65; W56 7.38 2.56 12.63; W63 2.68 -0.07 12.75; W64 1.86 2.58 12.75; Mo65 3.53 1.47 14.94; O66 2.61 -0.10 14.71; Cl67 6.21 3.56 14.53; Cl68 5.56 0.12 15.21; Cl69 1.40 2.67 15.14; Cl70 4.12 2.60 16.87"}, "notes_on_the_results": {"doubts": ["The single point of the lowest product has a force of 0.49 eV/Å, where the run that made its structure had 0.02. That run had no spin, and the single point has moments."]}, "run_times": ["search for the step's paths with the learned potential PET-MAD and D3(BJ) (70 atoms): 1,240 s on 16 vCPUs (Intel Xeon).", "first guesses at the step's saddles with the learned potential PET-MAD and D3(BJ) (70 atoms): 141 s on 16 vCPUs (Intel Xeon).", "searches for saddles and their ends with a learned potential, and not DFT, 3 runs (70 atoms): 30 to 86 s each on one shared H100.", "turning groups about their bonds, with no energies: 2 s on 4 vCPUs (AMD EPYC).", "relaxations with a learned potential, and not DFT, 2 runs (70 atoms): 20 to 47 s each on one shared H100.", "checks of the proposed structures with the learned potential PET-MAD and D3(BJ), 2 runs (70 atoms): 17 to 132 s each on 8 vCPUs (AMD EPYC).", "r²SCAN+rVV10 relaxation in our DFT code, with the learned potential PET-MAD choosing the steps, 7 runs (64 to 70 atoms): 88 to 1,124 s each on 16 vCPUs (AMD EPYC).", "r²SCAN+rVV10 single point in our DFT code, with a search for lower electronic states, 9 runs (64 to 70 atoms): 462 to 1,148 s each on 16 vCPUs (AMD EPYC, Intel Xeon).", "r²SCAN+rVV10 relaxation of a molecule in our DFT code, with the learned potential PET-MAD choosing the steps (6 atoms): 42 s on 8 vCPUs (Intel Xeon).", "r²SCAN+rVV10 single point of a molecule in our DFT code, with a search for lower electronic states (6 atoms): 60 s on 8 vCPUs (AMD EPYC).", "r²SCAN+rVV10 search for saddles and their ends in our DFT code, with the learned potential PET-MAD choosing the steps (70 atoms): 1,542 s on 16 vCPUs (AMD EPYC).", "r²SCAN+rVV10 search for saddles and their ends in our DFT code, with the learned potential PET-MAD choosing the steps (70 atoms): 2,724 s on 32 vCPUs (AMD EPYC).", "r²SCAN+rVV10 single point in our DFT code, with a search for lower electronic states, 2 runs (70 atoms): 373 to 463 s each on 32 vCPUs (AMD EPYC).", "search for the lowest product with the learned potential PET-MAD and D3(BJ) (70 atoms): 392 s on 16 vCPUs (AMD EPYC).", "rev-vdW-DF2 single point in our DFT code, with a search for lower electronic states (70 atoms): 361 s on 32 vCPUs (Intel Xeon).", "RPBE single point in our DFT code, with a search for lower electronic states (70 atoms): 371 s on 32 vCPUs (Intel Xeon).", "rev-vdW-DF2 single point of a molecule in our DFT code, with a search for lower electronic states (6 atoms): 39 s on 8 vCPUs (AMD EPYC).", "RPBE single point of a molecule in our DFT code, with a search for lower electronic states (6 atoms): 21 s on 8 vCPUs (AMD EPYC).", "rev-vdW-DF2 single point in our DFT code, with a search for lower electronic states, 2 runs (64 to 70 atoms): 276 to 321 s each on 16 vCPUs (AMD EPYC).", "RPBE single point in our DFT code, with a search for lower electronic states, 2 runs (64 to 70 atoms): 256 to 465 s each on 16 vCPUs (AMD EPYC).", "r²SCAN+rVV10 force constants by finite differences in our DFT code, 2 runs (64 to 70 atoms): 177 to 1,420 s each on 16 vCPUs (AMD EPYC).", "r²SCAN+rVV10 force constants by finite differences in our DFT code (6 atoms): 194 s on 8 vCPUs (AMD EPYC)."]}